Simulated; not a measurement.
{"formula": "MgTe", "space_group": "P6_3mc", "property": "self-trapping of a carrier as a small polaron", "of": {"carrier": "electron"}, "method": {"name": "r²SCAN+rVV10 supercell at one k-point, searched from several distortions in PBEsol, with the carrier's self-interaction avoided by taking its energy from an orbital of the distorted, neutral cell and its forces from a run with a twentieth of it", "program": "VASP 6.6.1, with our DFT code for the permittivities", "known_error": "In 34 cases in oxides and halides, of which only three were free holes, it agreed with measurement on whether a carrier traps itself."}, "notes": ["A starting distortion around a single atom was calculated for Mg, and for no other element.", "The values leave out spin–orbit coupling.", "The remaining notes are on the crystal's structure and ground state.", "The gap in r²SCAN+rVV10 is typically 20 to 30% too narrow, by our tests.", "With spin–orbit coupling a gap in r²SCAN+rVV10 is usually too narrow, so it needn't be nearer the real one than the gap without."], "values": {"trapping_energy_eV": 0.0}, "structure": {"cell": {"a": 4.559, "c": 7.426}, "sites": [["Mg", "2b", "1/3", "2/3", 0], ["Te", "2b", "1/3", "2/3", 0.3762]], "relaxed_in": "r²SCAN+rVV10", "starting_structure": "a measured one from the Crystallography Open Database"}, "ground_state": {"method": "r²SCAN+rVV10", "program": "our DFT code", "energy_above_hull_meV_per_atom": 0, "magnetic_order": "none"}, "notes_on_the_results": {"notes": ["The supercell has 48 atoms, and its images lie 11.8 Å apart. In that cell, at one mean-value k-point, away from Γ, VASP relaxed one starting distortion with PBEsol, in which it never bound the electron, and then that one with r²SCAN+rVV10. In r²SCAN+rVV10, at that k-point, the undistorted cell's lowest empty orbital is 56% on Te and 44% on Mg, counting only what lies within spheres about the atoms, which would miss much of it if it is s-like.", "No self-trapped electron was found. From the likeliest starting structure it spread too far to count as localised in both functionals, even when the forces that it exerts on the atoms were artificially increased. So the trapping energy is given as 0. A large polaron, wider than the cell, isn't ruled out."]}, "run_times": {"this_property": ["Our DFT code, r²SCAN single point, 2 runs (4 atoms): 2 s (75 k-points) and 3 s (320 k-points) on 4 vCPUs (AMD EPYC).", "Our DFT code, r²SCAN single point with band energies, 2 runs (4 atoms, 75 k-points): 2 s (bands at 3 k-points) and 5 s (bands at 60 k-points) on 4 vCPUs (AMD EPYC).", "Our DFT code, r²SCAN DFPT Γ-point phonons, permittivity and Born charges with their ground state (4 atoms, 75 k-points, 600-point k-mesh for the field's response in a reduced basis): 68 s on 4 vCPUs (AMD EPYC).", "pydefect, finite-size charge corrections: 2 s on 4 vCPUs (Intel Xeon)."]}}